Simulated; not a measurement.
{"formula": "Co2FeAl", "space_group": "Fm-3m", "property": "dilute substitutional solute", "of": {"solute": "W"}, "method": {"name": "r²SCAN supercell, relaxed in a fixed cell and corrected for its strain", "program": "dft", "known_error": "In pure non-magnetic metals, plain r²SCAN missed 22 measured heats of solution by 0.13 eV on average and up to 0.5, 32 changes of volume by 0.6 Å³ and up to 3.8, with transition metals' the worst, and 18 bindings with a vacancy by 0.07 eV and up to 0.2, and all three heats at saturation were 0.3 to 0.7 eV too high; no compound was checked; no magnet was checked in this functional."}, "notes": ["Those differ slightly, which adds to the error of any difference between the runs, and can by itself fail a check.", "One atom of W took the place of one of Fe or Al or Co in a ferromagnetic supercell of 64 atoms that repeats every 9.8 Å, and the atoms were relaxed in the fixed cell. Each of three unlike sites was calculated.", "No site between the atoms was calculated. Each relaxation kept its starting symmetry, so a lower form with less would have been missed. Zero-point motion and the entropy of vibrations are left out.", "The remaining notes are on the crystal's structure and ground state.", "r²SCAN can give a metal moments that are too large, or that the real one lacks, and can choose the wrong order."], "structure": {"cell": {"a": 5.659}, "sites": [["Co", "8c", 0.25, 0.25, 0.25], ["Fe", "4a", 0, 0, 0], ["Al", "4b", 0.5, 0.5, 0.5]], "relaxed_in": "r²SCAN", "starting_structure": "a calculated one from the Materials Project"}, "values": {"replaces": "Fe", "heat_of_solution_from_its_element_eV": 0.26, "chemical_potential_of_the_replaced_atom_for_that_heat_from_its_element_eV": -0.5, "heat_of_solution_at_saturation_eV": 0.26, "change_of_volume_Å3_per_solute_atom": 6.7, "solute_moment_μB": -0.1}, "ground_state": {"method": "r²SCAN", "program": "dft", "energy_above_hull_meV_per_atom": 0, "magnetic_order": "ferromagnetic"}, "notes_on_the_results": {"notes": ["Its heat of solution on Fe is 0.26 eV, counted from bcc W (space group Im-3m). That is for the growth of the host that favours the solute most, with a chemical potential, counted from the element at 0 K, of −0.50 eV for Fe, in equilibrium with elemental Co and solid CoAl from the Materials Project. It would be 0.37 eV on Al and 1.82 eV on Co, in the growth that favours each. So those differences aren't site preferences. In a growth in which the host is poorest in Fe, the W prefers the site of Fe to that of Al by 0.15 eV. In a growth in which the host is poorest in Al, the W prefers the site of Fe to that of Al by 0.06 eV. In a growth in which the host is poorest in Co, the W prefers the site of Fe to that of Al by 0.15 eV. None of the compounds of W that were calculated would form first in that growth, so the heat at saturation is the same. The higher that is, the less dissolves.", "Relaxing moves the nearest atoms: 8 Co by 0.01 Å outwards on average; 6 Al by 0.03 Å outwards on average. By the cell's stress and the host's bulk modulus, each atom of W would swell the crystal by 6.7 Å³, or 59% of a mean atom's volume. For the fixed cell's strain, 0.03 eV has been taken off its energy there. The W has a moment of 0.12 μB, against the host's. It changes the crystal's net moment by −2.33 μB."]}, "run_times": {"this_property": ["Choice of a supercell: 3 s on 16 vCPUs (Intel Xeon).", "r²SCAN single point, 3 runs (4 atoms, 3,456 k-points, spin-polarised): 8 to 10 s each on 4 vCPUs, summing to 27 s.", "r²SCAN single point, 8 runs (64 atoms, spin-polarised): from 24 s (3×3×3 k-mesh) to 2.4 min (6×6×6 k-mesh) on 16 vCPUs (AMD EPYC), summing to 7.8 min.", "r²SCAN relaxation in a fixed cell, 6 runs (64 atoms, 3×3×3 k-mesh, spin-polarised): from 21 s (4 steps) to 67 s (5 steps) on 16 vCPUs (AMD EPYC), summing to 4.0 min.", "r²SCAN single point (64 atoms, 3×3×3 k-mesh, spin-polarised): 2.1 min on 16 vCPUs (AMD EPYC).", "Together these used 3.7 vCPU-hours.", "Its runs, timed or not, include those on the perfect crystal, but not any shared ones behind its elements' energies and its competing phases."]}}